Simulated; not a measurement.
{"property": "capture of carriers at a defect's level", "host": "Hf₀.₅Zr₀.₅O₂ in hafnia's polar orthorhombic form, with Hf and Zr in alternate (001) planes", "formula": "HfZrO4", "space_group": "Pc", "defect": "Ga on a site of Hf next to Mg on a site of Hf", "symbol": "Ga_Hf–Mg_Hf", "level": "(+2/+1)", "series": ["Capture at the levels of Ga_Hf–Mg_Hf in Hf₀.₅Zr₀.₅O₂ in hafnia's polar orthorhombic form, with Hf and Zr in alternate (001) planes", "Capture at the (+2/+1) level of Ga_Hf in Hf₀.₅Zr₀.₅O₂ in hafnia's polar orthorhombic form, with Hf and Zr in alternate (001) planes, alone and with a neighbouring defect", "Capture at the (+2/+1) level of Mg_Hf in Hf₀.₅Zr₀.₅O₂ in hafnia's polar orthorhombic form, with Hf and Zr in alternate (001) planes, alone and with a neighbouring defect"], "method": "Every value is calculated by DFT, and not measured, in our plane-wave PAW DFT code. Each is under its method's name: the screened hybrid HSE06; DD-r²SCAN, which is r²SCAN with a share of 1/ε∞ = 0.205 of unscreened exact exchange; the middle-range hybrid HISS; or plain r²SCAN, whose gap is too narrow. The cell has 144 sites, on r²SCAN's lattice, with one mean-value k-point and smooth cutoffs centred on 510 eV (HSE06 and HISS) and 540 eV (DD-r²SCAN and r²SCAN). Each charge's start came from a search of many sites, shapes and spins in r²SCAN and HSE06, on an earlier build, or from further HSE06 relaxations that bettered it. HSE06 relaxed those starts. To find two states that a downhill path joins, one charge's structure is then given the other charge and relaxed. Each method relaxed both states at those spins, and followed each along the line through the minima, with closed shells kept unpolarised. Lower electronic states were searched for at both minima's structures, and not at the other points. The points take a looser SCF tolerance than the default, which moved a test's energy by under 0.2 meV. Where the carrier leaves its orbital on the defect, the difference of the two curves is extended as a straight line. Levels have Kumagai and Oba's correction (Phys. Rev. B 89, 195205), and count from that method's own band edges. The ions beyond the cell are added, as a second vibration that a point charge displaces, to the relaxation energies, Huang–Rhys factors, light, barriers and cross-sections. Cross-sections follow Alkauskas, Yan and Van de Walle (Phys. Rev. B 90, 075202), on each method's anharmonic curves. All take HSE06's electron–phonon coupling with the bands within 26 meV of the edge, uncorrected for the cell's charge, and a point charge's Sommerfeld factor at HSE06's harmonic mean mass. That analysis is by our own code. There is no spin–orbit coupling, dispersion term, vibrational entropy or narrowing of the gap by vibrations.", "lab_check": {"result": "This kind missed most of the marks that were set before it was compared with measurements. Only its levels passed. The figures are HSE06's, mostly for Si, Ge and GaN, and no gate oxide or silicon nitride was checked.", "levels": "Passed in HSE06 and DD-r²SCAN, and missed in the other two. 55 of 57 were found, and missed by 0.13 eV on average (10% of the gap), and by up to 0.67. DD-r²SCAN's missed by 0.13, HISS's by 0.18 and r²SCAN's by 0.28. Differences within a host missed by 0.14 eV, which is 90% of their mean size, though those over 0.2 eV had the right sign in 93% of pairs. The only three in oxides (Ga₂O₃ and ZnO) were all about 0.4 eV too shallow (34 to 71% of their depth). HSE06's gaps of GaN and AlN are 8% too narrow, and the other hybrids' 5 to 16% too wide. Oxides' gaps may be further off.", "relaxation_energies": "Missed. 20 were too large by 0.17 eV on average (53% of the measured mean), as an offset and not a factor, and the other hybrids' were larger still. In GaN about 0.07 eV of that comes from how the measured ones are defined. Changes within a host were good to 28%, and those over 0.1 eV had the right sign in 96% of pairs. Ten phonon energies were 37% too low, largely as they leave out the ions beyond the cell.", "light": "Missed. All 16 energies were too low, by 0.45 eV on average (17%; DD-r²SCAN's missed by 12% and HISS's by 11%) and by up to 1.3 in ZnO, though changes over 0.2 eV within a host all had the right sign. Ten widths in GaN were within 11% on average, but their order was unreliable.", "cross_sections": "Missed badly. 30 of 44 got a value. The 16 that release under three times their relaxation energy were off by a median factor of 10, and by up to 10⁵. The other 14 were off by a median factor of about 6,000, and by up to 10¹⁰ or more, nearly all too low, as were all 7 at attractive centres.", "barriers": "Missed. The cross-sections' own had a value for only 11, which missed by 0.02 eV on average, or as much as their size. Of the 16 classical barriers on the curves, 8 were under 0.1 eV, and the rest were 0.12 to 2.3 eV. So a high barrier or a small cross-section here doesn't show that the real capture is slow."}, "known_error": "A random sample, of 69 levels of 25 defects, was repeated in HSE06 in a cell about twice as large, at one k-point. In gaps over 2 eV the levels moved by 0.3% of the gap on average, the relaxation energies by 1.5% of their mean and the barriers by 5% of theirs. In narrower gaps those were 1.3%, 7% and 27%, the last mostly in a few cases. Cross-sections typically moved under twofold, but at worst by over 10⁵ (in Ge). By the later, fuller set of those repeats, about one in nine distances between the minima, and one in seven Huang–Rhys factors, moved by 10% or more. Searching 26 crossings in all coordinates changed their barriers by about 20% of their mean, and lowered 5 by over 0.1 eV. In a small cell, VASP's HSE06 repeated 172 sums of the two relaxation energies to 0.3% of their mean in the wider gaps, and to 0.5% in the narrower. In one more it ended in another electronic state, and was 55% higher. A barrier that rests on an extended curve is rough. Searching 61 defects again, with three times the random moves, found a lower state at 7 of their 183 stable charges (4%).", "definitions": "Q is the mass-weighted distance along the straight line from the higher charge's minimum (x = 0) to the lower's (x = 1). A charge's relaxation energy is its energy at the other's structure above its own minimum. Its phonon energy is from the cell's curvature along Q about that minimum, and its Huang–Rhys factor counts the phonons in its relaxation. A barrier on the curves is the least classical energy at which the two states meet, with the carrier at its band's edge. Tunnelling or a crossing off the line can make a real activation energy far lower, and a repulsive centre's field adds to it. Marcus's is (released − λ)²/4λ, for the mean relaxation energy λ, where the two are within twofold. A capture is inverted if it releases more than the final charge's relaxation energy. Light's energies are vertical ones, between the level and that band's edge. They're given where they lie in the gap and both charges keep the carrier on the defect, and don't show that it glows. A width is at half height, for a Gaussian. It takes one vibration along the line for all those in the cell, and so is narrower than they would give wherever soft and stiff ones both take part. A cross-section is for direct capture by many phonons alone, into one final structure, and is the coefficient over √(3kT/m), with the density-of-states mass. It leaves out capture through excited or hydrogen-like states, other vibrations, Auger capture and light, so a real one can be far larger. The carrier is taken to be in its band, though many oxides trap holes by themselves. A host's atom between the sites, with an empty site beside it, has sometimes just swung aside by about 1 Å, with its bonds whole. A small v is a vacancy.", "notes_with_values_in_HSE06_unless_they_name_another_method": ["In this host HSE06 traps a hole with no defect, about 0.35 eV from its band's edge. So a defect binds one only by as much as its level is deeper than that.", "Some of these results are doubtful; see the notes after them."], "band_gap_eV": {"HSE06": 5.62, "DD-r²SCAN": 6.33, "HISS": 6.49, "r²SCAN": 4.47}, "level_above_valence_band_eV": {"HSE06": 0.39, "DD-r²SCAN": 0.78, "HISS": 0.88, "r²SCAN": -0.18}, "distance_between_the_minima_u½Å": {"HSE06": 2.69, "DD-r²SCAN": 2.82, "HISS": 2.98, "r²SCAN": 3.17}, "longest_move_of_an_atom_Å": {"HSE06": 0.16, "DD-r²SCAN": 0.16, "HISS": 0.17, "r²SCAN": 0.55}, "part_of_each_relaxation_energy_from_ions_beyond_the_cell_eV": 0.29, "states": [{"charge": 2, "net_spin_μB": 1, "structure_in_HSE06": "One O lies between the sites, with 1 O at 1.45 Å, 1 Mg at 1.97 Å and 1 Zr at 2.26 Å. One O lies between the sites, with 1 O at 1.45 Å, 2 Zr at 2.12 to 2.19 Å and 1 Hf at 2.56 Å. One Mg lies 0.49 Å from a 7-fold site of Hf, with 6 O at 1.97 to 2.45 Å. One Ga lies on a 7-fold site of Hf, with 5 O at 1.89 to 2.38 Å. A 3-fold site of O is empty, 1.09 Å from the O, 4.07 Å from the O and 2.39 Å from the Mg. A 3-fold site of O is empty, 2.72 Å from the O, 1.16 Å from the O and 2.47 Å from the Mg. The two empty sites are 2.97 Å apart.", "relaxation_is_a_rough_one_from_an_extended_curve_in": "HSE06, DD-r²SCAN and r²SCAN", "relaxation_energy_eV": {"HSE06": 0.98, "DD-r²SCAN": 1.11, "HISS": 1.29, "r²SCAN": 0.93}, "phonon_energy_meV": {"HSE06": 30, "DD-r²SCAN": 31, "HISS": 32, "r²SCAN": 22}, "Huang_Rhys_factor": {"HSE06": 26.0, "DD-r²SCAN": 31.0, "HISS": 35.0, "r²SCAN": 32.0}}, {"charge": 1, "net_spin_μB": 0, "structure_in_HSE06": "One O lies between the sites, with 1 O at 1.46 Å, 1 Mg at 1.97 Å and 1 Zr at 2.27 Å. One O lies between the sites, with 1 O at 1.45 Å, 2 Zr at 2.12 to 2.19 Å and 1 Hf at 2.58 Å. One Mg lies 0.48 Å from a 7-fold site of Hf, with 6 O at 1.97 to 2.45 Å. One Ga lies on a 7-fold site of Hf, with 5 O at 1.89 to 2.37 Å. A 3-fold site of O is empty, 1.07 Å from the O, 4.06 Å from the O and 2.38 Å from the Mg. A 3-fold site of O is empty, 2.59 Å from the O, 1.15 Å from the O and 2.46 Å from the Mg. The two empty sites are 2.97 Å apart.", "relaxation_energy_eV": {"HSE06": 1.23, "DD-r²SCAN": 1.32, "HISS": 1.44, "r²SCAN": 1.51}, "phonon_energy_meV": {"HSE06": 34, "DD-r²SCAN": 34, "HISS": 34, "r²SCAN": 39}, "Huang_Rhys_factor": {"HSE06": 31.0, "DD-r²SCAN": 34.0, "HISS": 37.0, "r²SCAN": 35.0}}], "electron_capture": {"reaction": "Ga_Hf–Mg_Hf(+2) + e⁻ → Ga_Hf–Mg_Hf(+1)", "centre": "attractive", "energy_released_eV": {"HSE06": 5.22, "DD-r²SCAN": 5.55, "HISS": 5.62, "r²SCAN": 4.65}, "barrier_rests_on_an_extended_curve_in": "r²SCAN", "barrier_on_the_curves_eV": {"HSE06": "over 2.5", "DD-r²SCAN": "over 2.5", "HISS": "over 2.5", "r²SCAN": "over 2.5"}, "Marcus's_barrier_eV": {"HSE06": "over 2.5", "DD-r²SCAN": "over 2.5", "HISS": "over 2.5", "r²SCAN": 2.42}, "emitted_light_eV": {"HSE06": 3.99, "DD-r²SCAN": 4.23, "HISS": 4.18, "r²SCAN": 3.14}, "its_width_at_0_K_eV": {"HSE06": 0.56, "DD-r²SCAN": 0.57, "HISS": 0.58, "r²SCAN": 0.56}, "doubts_on_the_cross_section": "In HSE06 the capture releases over three times its relaxation energy, where one vibration gives far too little, and other routes usually take over. An attractive centre often captures much faster through its hydrogen-like states.", "direct_multiphonon_cross_section_at_300_K_cm²": {"HSE06": "under 1e-24", "DD-r²SCAN": "under 1e-24", "HISS": "under 1e-24"}, "in_HSE06": {"coupling_eV_per_u½Å": 0.0059, "coupling_taken_at": "Ga_Hf–Mg_Hf(+2)", "Sommerfeld_factor_at_300_K": 18.0}}, "hole_capture": {"reaction": "Ga_Hf–Mg_Hf(+1) + h⁺ → Ga_Hf–Mg_Hf(+2)", "centre": "repulsive", "energy_released_eV": {"HSE06": 0.39, "DD-r²SCAN": 0.78, "HISS": 0.88, "r²SCAN": -0.18}, "barrier_rests_on_an_extended_curve_in": "DD-r²SCAN and r²SCAN", "barrier_on_the_curves_eV": {"DD-r²SCAN": 0.03, "HISS": 0.04}, "Marcus's_barrier_eV": {"HSE06": 0.11, "DD-r²SCAN": 0.04, "HISS": 0.04, "r²SCAN": 0.4}, "absorbed_light_that_frees_the_carrier_eV": {"HSE06": 1.63, "DD-r²SCAN": 2.1, "HISS": 2.31, "r²SCAN": 1.33}, "direct_multiphonon_cross_section_at_300_K_cm²": {"HSE06": 4.6e-18, "DD-r²SCAN": 8e-17, "HISS": 5.5e-17}, "its_range_among_the_hybrids_in_decades": 1.2, "in_HSE06": {"coupling_eV_per_u½Å": 0.023, "coupling_taken_at": "Ga_Hf–Mg_Hf(+2)", "Sommerfeld_factor_at_300_K": 0.016, "coefficient_at_300_K_cm³_per_s": 3.4e-11, "cross_section_cm²": {"150 K": 3.8e-19, "450 K": 1.6e-17}, "its_activation_energy_near_300_K_eV": 0.09}}, "agreement_between_methods": {"the_level_lies": {"in the gap's lower half": "HSE06, DD-r²SCAN and HISS", "outside the gap": "r²SCAN"}, "the_lower_barrier_on_the_curves_is": {"the hole's": "HSE06, DD-r²SCAN, HISS and r²SCAN"}, "the_electron's_capture_is": {"inverted": "HSE06, DD-r²SCAN, HISS and r²SCAN"}, "the_hole's_capture_is": {"not inverted": "HSE06, DD-r²SCAN, HISS and r²SCAN"}, "range_of_λ_among_the_hybrids_as_percent_of_its_mean": 21}, "atoms_in_HSE06": {"orbital_that_takes_the_carrier": "By Löwdin's projections at x = 0.5 and one k-point, which can make like atoms differ, it has 56% on O13 (mostly p), 9% on O1 (mostly p), 8% on O15 (mostly p) and 6% on O14 (mostly p), and 10% on the half of the atoms that is furthest from the defect.", "bonds_and_near_distances_that_change_most_Å_from_+2_to_+1": ["Hf2–O13 2.231 → 2.111", "Zr2–O13 2.272 → 2.154", "O13–Zr1 2.139 → 2.024", "Zr1–O8 2.137 → 2.233", "O15–Zr3 2.255 → 2.165", "O1–Hf1 3.068 → 2.990"], "columns": "atom | place at x = 0, in Å from the defect's middle | move to x = 1, in Å | moments at x = 0 and 1, in μB | Bader charges likewise", "nearest_atoms": ["O1 | 0.50 0.12 -1.41 | 0.01 0.06 0.14 | 0.06 0.00 | -0.73 -0.76", "O2 | 1.19 -0.14 2.38 | 0.00 0.01 -0.01 | 0.00 0.00 | -0.71 -0.71", "Mg1 | 0.28 -1.68 -0.62 | -0.01 0.01 0.00 | 0.00 0.00 | 1.76 1.76", "Ga1 | -2.35 1.43 -0.37 | 0.00 0.01 -0.01 | 0.00 0.00 | 2.02 2.01", "O3 | 2.01 -0.10 3.57 | -0.01 0.01 0.00 | 0.00 0.00 | -0.76 -0.76", "O4 | 1.94 -0.03 -1.38 | 0.01 0.00 0.01 | 0.01 0.00 | -0.78 -0.80", "O5 | -3.02 -0.11 -1.24 | -0.01 -0.01 0.01 | 0.00 0.00 | -1.36 -1.36", "O6 | -3.60 2.44 0.63 | -0.01 0.00 0.00 | 0.00 0.00 | -1.36 -1.36", "O7 | -1.01 -2.25 0.75 | 0.00 0.01 0.00 | 0.00 0.00 | -1.42 -1.43", "O8 | -1.28 2.47 -1.65 | 0.01 -0.03 -0.01 | 0.00 0.00 | -1.37 -1.38", "O9 | -1.51 0.46 1.15 | -0.02 0.01 0.01 | 0.00 0.00 | -1.36 -1.36", "O10 | 1.51 -2.65 -1.89 | -0.01 0.01 0.00 | 0.00 0.00 | -1.43 -1.43", "O11 | 1.66 -2.46 0.70 | 0.00 0.00 0.00 | 0.00 0.00 | -1.42 -1.42", "O12 | -1.26 -2.28 -1.85 | 0.00 0.01 0.00 | 0.00 0.00 | -1.41 -1.42", "Zr1 | 0.07 1.59 -3.06 | 0.06 -0.13 -0.03 | 0.00 0.00 | 2.74 2.74", "O13 | 0.98 -0.14 -3.92 | -0.02 -0.06 0.01 | 0.71 0.00 | -0.88 -1.35", "O14 | -1.58 0.45 -3.78 | -0.06 0.00 -0.01 | 0.04 0.00 | -1.35 -1.37", "Hf1 | 3.04 1.59 -0.51 | 0.00 0.00 -0.01 | 0.00 0.00 | 2.78 2.78", "Zr2 | 2.75 -1.32 -3.10 | -0.07 0.06 -0.04 | 0.00 0.00 | 2.74 2.75", "O15 | 3.47 0.43 -3.87 | 0.09 0.02 0.01 | 0.08 0.00 | -1.33 -1.37", "Hf2 | 0.37 -1.27 -5.74 | 0.02 0.05 0.08 | 0.00 0.00 | 2.78 2.78", "Zr3 | 5.28 1.50 -3.07 | 0.01 -0.01 -0.01 | 0.00 0.00 | 2.75 2.75"]}, "curves_in_HSE06": {"columns": "x | Q in u½Å | the cell's energy in eV above its own minimum, of Ga_Hf–Mg_Hf(+2) | of Ga_Hf–Mg_Hf(+1). Brackets mark a point that the curve leaves out, as one charge's electrons are changing their state there or before it, and a dash one that wasn't obtained.", "points": ["-1.79 | -4.82 | 2.600 | 6.721", "-1.32 | -3.54 | 1.400 | 4.742", "-0.87 | -2.33 | 0.603 | 3.151", "-0.43 | -1.16 | 0.147 | 1.895", "0.00 | 0.00 | 0.000 | 0.949", "0.25 | 0.67 | 0.048 | 0.542", "0.50 | 1.35 | 0.185 | 0.244", "0.75 | 2.02 | 0.395 | 0.062", "1.00 | 2.69 | (0.589) | 0.000", "1.38 | 3.70 | (0.734) | 0.147", "1.76 | 4.73 | – | 0.610", "2.14 | 5.75 | – | 1.412", "2.52 | 6.79 | – | 2.613"]}, "host_crystal": {"primitive_cell_Å": ["0.0000 5.0511 0.0000", "-0.0077 0.0000 5.0781", "5.2654 0.0000 -0.0080"], "supercell_matrix": [[-2, 1, -1], [1, -2, -1], [-1, -2, 1]], "nearest_image_Å": 12.5, "means_over_directions_in_r²SCAN": {"optical_permittivity": 4.88, "static_permittivity": 23.6, "mean_longitudinal_optical_phonon_meV": 83}, "masses_of_one_band_and_valley_in_HSE06": {"electron": {"density_of_states": 1.8, "harmonic_mean": 1.8}, "hole": {"density_of_states": 2.5, "harmonic_mean": 1.7}}}, "notes_on_the_results": {"notes_with_values_in_HSE06_unless_they_name_another_method": ["The search for starts, in HSE06 or r²SCAN, met a state a little under its own lowest Ga_Hf–Mg_Hf(+2), at this charge or another, in which the host had rearranged further or another defect had formed. That state wasn't taken as a start.", "In the search for starts Ga_Hf–Mg_Hf(+2) had another spin within 0.1 eV, so its spin is undecided.", "In r²SCAN an atom ended over 0.25 Å from its start, so the values are for another structure than HSE06's.", "In r²SCAN the level lies outside the gap, so one of the two charges would give up its carrier to a band.", "With no defect, this host traps two holes in HSE06 as an O–O bond, and this level is little deeper than that, if at all. "]}, "run_times": ["HSE06 relaxation and search for lower electronic states in our DFT code, 3 runs (144 atoms): 29 to 47 s each on one H100.", "HSE06 in our DFT code: both charges' relaxations, the points of both curves, and the searches for lower electronic states (144 atoms): 222 s on one H100.", "HSE06 relaxation of the perfect supercell, and band edges in the primitive cell, in our DFT code (144 atoms): 24 s on one H200.", "HSE06 electron–phonon couplings with the band edges in our DFT code (144 atoms): 107 s on one H100.", "DD-r²SCAN in our DFT code: both charges' relaxations, the points of both curves, and the searches for lower electronic states (144 atoms): 274 s on one H100.", "DD-r²SCAN relaxation of the perfect supercell, and band edges in the primitive cell, in our DFT code (144 atoms): 24 s on one H200.", "HISS in our DFT code: both charges' relaxations, the points of both curves, and the searches for lower electronic states (144 atoms): 349 s on one H100.", "HISS relaxation of the perfect supercell, and band edges in the primitive cell, in our DFT code (144 atoms): 34 s on one H200.", "r²SCAN in our DFT code: both charges' relaxations, the points of both curves, and the searches for lower electronic states (144 atoms): 1,706 s on 32 vCPUs (AMD EPYC 9755).", "r²SCAN relaxation of the perfect supercell, and band edges in the primitive cell, in our DFT code (144 atoms): 17 s on 32 vCPUs (AMD EPYC)."]}